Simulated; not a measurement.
{"formula": "(VO)2(C2O4)(OH)2·2H2O", "space_group": "P-1", "property": "orbital make-up of the electronic states", "method": {"name": "r²SCAN+U+rVV10 (U = 1 eV on V), with Löwdin's projections of the states", "program": "our DFT code", "known_error": "In our tests on eleven compounds of Cr to Ni, VASP's U, which acts on other orbitals than our DFT code's, gave the d states 1 to 9 points more of the valence edge, in one made the lowest empty state another band's, and moved the d states' centre up by up to 0.4 eV and the anion's p down by up to 0.6 in the five where those were compared, while another choice of orbitals often changes a share by 10 to 60% of itself."}, "notes": ["Our DFT code projects the states on free atoms' orbitals, made orthogonal by Löwdin's method, and our own script averages over energy, so counts and shares are approximate.", "A shell's centre is the mean energy of the middle 80% of its filled states, over all its element's atoms, and its marks are the means around their 10% and 90% points. Its count includes its share of the bonds, so a formally empty shell has one too.", "Energies are from the valence-band top, and states are counted down to −12 eV. A shell may have gaps between its marks, so its centre is a mean and needn't be a level. Weight in a distant band can pull a mark far out, and the centre too.", "The U lowers the filled states of the shell that it acts on and raises the empty ones, so these figures depend on its size.", "The shares of the highest filled and the lowest empty state are means over any states that are degenerate with them. Those within 0.3 eV can differ, since a flatter band nearby can outweigh that state.", "The rest of the states lies in shells that aren't named, such as most elements' outer s, or in no orbital, as between the atoms. Most metals' empty p shells aren't projected on, so their neighbours' counts and shares take in part of that weight.", "The remaining notes are on the crystal's structure and ground state.", "r²SCAN+U+rVV10 can choose the wrong magnetic order, or give one to a crystal that really has none.", "A U can give moments to a compound with one d electron that really has none, as it does the metal SrVO₃, and VO₂, whose ions really pair."], "caution": "Some of these results are doubtful; see the notes after them.", "structure": {"cell": {"a": 5.114, "b": 5.582, "c": 7.134, "alpha": 76.1, "beta": 69.3, "gamma": 76.23}, "sites": [["V", "2i", 0.0584, 0.2089, 0.3122], ["H", "2i", 0.1666, 0.6378, 0.2936], ["H", "2i", 0.2351, 0.125, 0.6317], ["H", "2i", 0.4642, 0.4544, 0.2744], ["C", "2i", 0.4034, 0.0557, 0.9343], ["O", "2i", 0.064, 0.1283, 0.5972], ["O", "2i", 0.1649, 0.1743, 0.017], ["O", "2i", 0.241, 0.6101, 0.6668], ["O", "2i", 0.2898, 0.4902, 0.2343], ["O", "2i", 0.5024, 0.0187, 0.7537]], "relaxed_in": "r²SCAN+U+rVV10 (U = 1 eV on V)", "starting_structure": "a calculated one from the Materials Cloud three-dimensional crystals database, as copied in the data set Massive Atomic Diversity"}, "values": {"filled_shells": {"V 3d": {"electrons_per_atom": 3.0, "centre_eV": -2.91, "lower_mark_eV": -6.4, "upper_mark_eV": 0.0}, "H 1s": {"electrons_per_atom": 0.3, "centre_eV": -7.79, "lower_mark_eV": -8.8, "upper_mark_eV": -5.2}, "C 2p": {"electrons_per_atom": 1.9, "centre_eV": -7.56, "lower_mark_eV": -11.9, "upper_mark_eV": -3.6}, "O 2p": {"electrons_per_atom": 4.8, "centre_eV": -4.33, "lower_mark_eV": -8.2, "upper_mark_eV": -2.2}}, "shares_within_0.3_eV_of_the_valence_band_top_percent": {"V 3d": 79, "O 2p": 18, "C 2p": 1, "the rest": 1}, "shares_within_0.3_eV_of_the_conduction_band_bottom_percent": {"V 3d": 56, "O 2p": 29, "C 2p": 11, "H 1s": 1, "the rest": 3}, "shares_of_the_highest_filled_state_percent": {"V 3d": 82, "O 2p": 15, "C 2p": 2, "the rest": 1}, "shares_of_the_lowest_empty_state_percent": {"V 3d": 46, "O 2p": 30, "C 2p": 19, "H 1s": 1, "the rest": 4}}, "ground_state": {"method": "r²SCAN+U+rVV10", "program": "our DFT code", "energy_above_hull_meV_per_atom": 37, "magnetic_order": "antiferromagnetic", "kind_of_order_is_decided_in_this_method": false}, "notes_on_the_results": {"notes": ["What a shell has below the lowest energy that is counted, as in the 2s bands of N, O and F, is left out, so its count can be short. That limit may run through a band here, so the marks and centres of C 2p may depend on it.", "The remaining notes are on the crystal's structure and ground state.", "The magnetic order is undecided, since the lowest states are too close to rank with confidence.", "The gap depends on the order: in r²SCAN+U+rVV10 and on the same k-points, another state, with a net moment of 1.0 μB per formula unit, has a gap that is 0.11 eV narrower.", "The electrons with a U may settle in several states, and this is the lowest that a search found in this cell."]}, "run_times": {"this_property": ["Our DFT code, r²SCAN+U+rVV10 single point with density of states (40 atoms, 75 k-points, 605-point k-mesh for the density of states, spin-polarised): 6.0 min on 16 vCPUs (Intel Xeon)."]}}